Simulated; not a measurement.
{"material": "amorphous Ti₅₆Ni₃₂Fe₁₂", "nominal_atomic_percent": {"Fe": 12.0, "Ni": 32.0, "Ti": 56.0}, "how_its_cells_were_made": "The learned potential PET-OMat-S 1.0 cooled 6 melts of about 100 atoms (starting temperature 1600 to 1700 K) at 12 to 14 K/ps, with its pressure corrected to DFT's, to 45% of their starting temperature, and then to 300 K in a few ps. VASP, in r²SCAN at one k-point, with collinear spin from a ferromagnetic start, then relaxed each glass's atoms and volume at 0 K. So fast a quench leaves more disorder than a real glass has, and the composition may really crystallise or unmix.", "cell": "Number 2 of 6. One cell's values scatter about the glass's.", "atoms_in_the_cell": {"Fe": 12, "Ni": 32, "Ti": 56}, "structure": {"method": "A learned potential's quench, relaxed in r²SCAN by VASP.", "cubic_cell_side_angstrom": 11.194, "positions_angstrom": {"Fe": [[3.91, 5.55, 0.32], [9.72, 3.28, 5.26], [3.38, 1.46, 0.44], [0.34, 7.55, 2.67], [2.19, 7.17, 3.91], [1.23, 3.09, 3.74], [0.99, 9.71, 1.04], [1.07, 2.6, 1.43], [3.54, 4.75, 6.71], [9.02, 8.55, 6.4], [10.05, 6.04, 2.01], [6.05, 7.36, 9.23]], "Ni": [[5.75, 5.79, 7.16], [0.08, 10.23, 5.96], [5.08, 2.74, 3.87], [7.63, 9.31, 2.17], [0.21, 5.48, 4.19], [10.81, 0.39, 2.13], [2.26, 9.91, 7.78], [5.54, 10.36, 2.51], [2.62, 0.59, 9.32], [2.44, 11.01, 5.01], [9.69, 2.13, 0.94], [5.96, 7.94, 3.59], [8.46, 4.43, 1.13], [3.9, 0.59, 7.09], [9.42, 10.33, 4.07], [1.54, 4.59, 8.46], [8.75, 5.22, 3.94], [3.04, 2.72, 7.89], [7.62, 0.42, 9.21], [10.32, 1.7, 7.0], [7.68, 8.36, 11.06], [7.4, 6.81, 5.42], [5.92, 4.31, 1.86], [0.23, 7.13, 0.27], [10.81, 6.27, 9.03], [4.44, 9.61, 6.23], [3.83, 7.7, 10.34], [0.08, 7.82, 5.15], [10.25, 8.68, 10.1], [5.03, 3.34, 11.02], [0.69, 2.36, 8.86], [8.67, 4.26, 9.88]], "Ti": [[4.37, 7.03, 5.37], [7.74, 4.49, 6.19], [1.86, 6.16, 10.16], [6.38, 5.66, 11.03], [3.53, 7.51, 7.99], [1.61, 6.19, 6.57], [2.46, 0.77, 2.65], [1.65, 9.13, 9.95], [7.33, 2.44, 0.1], [4.19, 4.99, 9.12], [10.31, 3.55, 2.77], [2.42, 3.23, 10.44], [4.91, 1.58, 9.39], [9.33, 10.75, 11.13], [4.61, 9.87, 9.05], [9.1, 6.5, 10.92], [8.25, 0.55, 2.37], [7.38, 6.49, 2.3], [0.86, 3.6, 6.14], [7.61, 1.53, 5.06], [2.18, 8.74, 5.81], [8.2, 6.47, 8.23], [2.44, 7.82, 1.29], [3.6, 10.39, 0.5], [3.01, 2.3, 5.13], [6.33, 8.31, 7.0], [9.16, 7.79, 3.95], [10.88, 10.85, 8.73], [5.77, 4.98, 4.48], [7.98, 2.2, 7.62], [9.96, 6.05, 6.1], [1.45, 0.91, 7.06], [0.9, 0.74, 11.07], [4.89, 0.37, 4.62], [2.86, 4.88, 4.39], [4.36, 6.27, 2.54], [11.08, 8.26, 7.75], [9.83, 8.8, 1.53], [8.99, 10.91, 6.56], [6.48, 10.79, 11.13], [0.72, 9.75, 3.49], [3.7, 9.12, 3.41], [6.59, 4.03, 8.86], [8.18, 9.27, 8.85], [5.38, 2.88, 6.61], [7.08, 9.8, 4.66], [10.99, 1.18, 4.49], [9.7, 1.88, 9.77], [10.18, 4.14, 8.03], [7.53, 3.21, 3.06], [5.48, 1.38, 1.85], [10.96, 4.25, 11.03], [1.45, 5.21, 1.84], [3.59, 3.43, 2.01], [5.51, 8.3, 0.88], [6.28, 0.08, 7.1]]}}, "density": {"method": "The volume that VASP's r²SCAN gave after the learned potential's quench.", "known_error": "Against 31 measured amorphous metals it was 3% high on average, and its root-mean-square error in a change was 9%.", "g_per_cm3": 6.19}}